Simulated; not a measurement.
{"subject": "Segregation of Mg to the coincidence interface of Mo(110) with O-terminated α-quartz SiO2(0001)", "series": ["Guests at the coincidence interface of Mo(110) with O-terminated α-quartz SiO2(0001), in which the guest changes", "Mg at the interfaces of Mo (bcc), in which the other material or the faces that meet changes"], "method": "Plane-wave PAW r²SCAN, at a cutoff of 540 eV, with no spin–orbit coupling, zero-point energy or entropy. The periodic cell has 203 sites and one guest for every 1.19 nm² of the interface, 9.5 Å from its images. Its size is fixed, and its second interface, whose atoms are held, is 12.6 Å away across the Mo. The learned potential PET-MAD proposed forms at the interface from 48 starts. r²SCAN relaxed 6 of those forms, mostly the likeliest to be lowest. The perfect crystal, in a cell of 128 sites, was searched likewise. The starts had the guest both on sites and in holes, and an atom that it replaces goes to the perfect crystal. A guest beside a vacancy wasn't tried, and a large one may lie lower there. Nor was it tried on the sites of the SiO2 or inside that, where it may lie lower. Relaxations ran to 0.015 eV/Å, looser than the program's default, on 3 k-points with a Gaussian smearing of 0.25 eV. Each energy is a single point on 20 k-points, at a smearing of 0.15 eV, with a search for lower electronic states, extrapolated to no smearing. In those the program solves a few k-points and interpolates to the rest, which isn't its default, and the search's trials take a coarser mesh. The other cells' meshes are about as dense. The other methods are such single points on r²SCAN's lowest structures, scaled to their own volume of Mo: PBEsol (510 eV, lengths × 0.9932) and RPBE (510 eV, lengths × 1.008). Neighbours are an element's atoms up to 1.25 times as far as its nearest. A segregation energy is a form's energy less that of the guest's lowest form in the perfect crystal, so a negative one means that the interface binds it. Whether the guest would dissolve or precipitate isn't tested.", "known_errors": "In our tests on 6 cases at interfaces, twice the area moved the lowest segregation energy by 0.04 eV on average (8% of the mean size, and at most 0.11 eV), and the change in the work of separation by 0.07 eV on average (8% of the mean size, and at most 0.18 eV). Harder searches on other potentials found a form over 0.05 eV lower, in the bulk or at the interface, in none of 20 random cases, and on the faces in 4 of 20. None of those tests had a compound wire or SiO2. ", "lab_check": "Too few measurements could be compared to pass or fail our segregation energies at interfaces. Against the only one, a loosely measured enthalpy at Al's interface with Al₂O₃, r²SCAN bound the guest too weakly, by 57% of the measured size.", "clean_interface": {"method": "r²SCAN", "surface_cells_of_wire_and_partner": [17, 6], "angle_between_their_shortest_lattice_vectors_deg": 4.7, "wire_strain_percent": 0, "partner_principal_strains_percent": [-0.9, -4.3], "wire_thickness_A": 12.6, "partner_thickness_A": 11.2, "wire_atoms_in_a_full_layer": 17, "wire_atoms_added_at_the_interface": -1, "wires_outer_layers": [{"atoms": 16, "spacing_from_the_partners_first_layer_A": 1.59}], "pairs_across_the_interface": {"Mo-O": {"shortest_A": 2.06, "within_2.64_A": {"pairs_per_nm2": 23.5, "mean_A": 2.2}}, "Mo-Si": {"shortest_A": 2.78, "within_3.18_A": {"pairs_per_nm2": 8.4, "mean_A": 3.01}}}, "parted_face": "The faces keep the interface's own arrangement or number of atoms, so they aren't both perfect.", "work_of_adhesion_against_a_perfect_face_J_m2": 6.02, "work_of_parting_one_layer_within_the_wire_J_m2": 5.9, "bonds_that_the_partners_bare_face_formed_A": {"O-O": [1.44, 1.45, 1.61, 1.62]}, "partner": "Every layer of it has distorted, by 0.21 to 0.85 Å.", "found_by": "learned potentials' searches over translations and the number of the wire's atoms, with the lowest forms relaxed in r²SCAN. The orientation and termination were chosen, and the interface was kept sharp."}, "in_the_perfect_crystal": [{"form": "in place of Mo", "r²SCAN": {"site_without_the_guest": {"neighbours": "14 Mo at a mean 2.91 Å", "Voronoi_volume_A3": 15.6}, "guest_to_neighbours_A": {"Mo": [2.78, 2.78, 2.78, 2.78, 2.78, 2.78, 2.78, 2.78, 3.12, 3.12, 3.12, 3.12, 3.12, 3.12]}, "guest_Voronoi_volume_A3": 16.2, "largest_move_of_the_host_A": 0.05, "guest_Bader_charge_e": 1.57}}], "at_the_interface": [{"form": "interstitial, 1.6 Å from the plane, towards the SiO2", "such_places_per_nm2": 0.84, "r²SCAN": {"nearest_site_of_the_clean_cell_A": 2.03, "guest_to_neighbours_A": {"O": [1.98, 2.04, 2.06, 2.17]}, "guest_Voronoi_volume_A3": 13.2, "largest_move_of_the_host_A": 0.39, "guest_Bader_charge_e": 1.72, "segregation_energy_eV": -2.23}}, {"form": "interstitial, 1.6 Å from the plane, towards the SiO2", "such_places_per_nm2": 0.84, "r²SCAN": {"nearest_site_of_the_clean_cell_A": 2.23, "guest_to_neighbours_A": {"O": [2.05, 2.06, 2.07, 2.18], "Si": [2.77, 2.89, 3.22, 3.32]}, "guest_Voronoi_volume_A3": 12.9, "largest_move_of_the_host_A": 0.31, "guest_Bader_charge_e": 1.73, "segregation_energy_eV": -2.07}}, {"form": "in place of Mo, 0.7 Å from the plane", "such_places_per_nm2": 0.84, "r²SCAN": {"site_without_the_guest": {"neighbours": "2 O at a mean 2.13 Å and 6 Mo at a mean 2.77 Å", "Voronoi_volume_A3": 15.2}, "guest_off_that_site_A": 0.39, "guest_to_neighbours_A": {"O": [1.92, 2.02]}, "guest_Voronoi_volume_A3": 16.9, "largest_move_of_the_host_A": 0.19, "guest_Bader_charge_e": 1.65, "segregation_energy_eV": -1.92}}, {"form": "in place of Mo, 0.7 Å from the plane", "such_places_per_nm2": 0.84, "r²SCAN": {"site_without_the_guest": {"neighbours": "2 O at a mean 2.12 Å and 6 Mo at a mean 2.77 Å", "Voronoi_volume_A3": 15.2}, "guest_off_that_site_A": 0.46, "guest_to_neighbours_A": {"O": [1.92, 2.0]}, "guest_Voronoi_volume_A3": 17.1, "largest_move_of_the_host_A": 0.52, "guest_Bader_charge_e": 1.65, "segregation_energy_eV": -1.88}}, {"form": "in place of Mo, 0.6 Å from the plane", "such_places_per_nm2": 0.84, "r²SCAN": {"site_without_the_guest": {"neighbours": "2 O at a mean 2.24 Å and 6 Mo at a mean 2.77 Å", "Voronoi_volume_A3": 15.3}, "guest_to_neighbours_A": {"O": [2.0, 2.03]}, "guest_Voronoi_volume_A3": 16.0, "largest_move_of_the_host_A": 0.71, "guest_Bader_charge_e": 1.65, "segregation_energy_eV": -1.86}}, {"form": "interstitial, 0.3 Å from the plane, towards the SiO2", "such_places_per_nm2": 0.84, "r²SCAN": {"nearest_site_of_the_clean_cell_A": 2.19, "guest_to_neighbours_A": {"O": [1.95, 2.08, 2.15]}, "guest_Voronoi_volume_A3": 15.2, "largest_move_of_the_host_A": 0.81, "guest_Bader_charge_e": 1.7, "segregation_energy_eV": -1.77}}], "lowest_form": {"segregation_energy_eV": {"r²SCAN": -2.23, "PBEsol": -2.02, "RPBE": -1.67}, "agreement": "The methods agree on the sign. In r²SCAN, PBEsol and RPBE the interface binds the guest. They span 0.56 eV, or 25% of the largest."}, "cohesion": {"method": "The cell is parted between its two materials by 13 Å of vacuum, with a dipole correction, and relaxed. The change in the work of separation is the guest's energy on the faces less that in its lowest form at the interface (Rice and Wang's measure), so a positive one strengthens it and a negative one embrittles it. This is ideal brittle parting, with no plasticity, and it matters only as far as the guest gathers there. r²SCAN relaxed 2 of the potential's forms on the faces. The two materials stay joined at the cell's second interface.", "lab_check": "This sort missed its lab check, of the sign of a guest's effect on adhesion. With the guest in the lowest form that counted on either face, r²SCAN (in some cases r²SCAN+rVV10) had the right sign in 12 of 13 cases where it lowers a measured adhesion, and in 6 of 11 where it raises one (3 of 11 before we found values on oxides' faces unsound, and stopped counting them). With the guest kept on the wire's face those were 9 of 13 and 9 of 11. Most of the measurements are loose, and a bare face can be far more reactive than a real one.", "doubts": ["The bare oxygen-rich face is far more reactive than a real one, and the lowest way of pairing its oxygens wasn't searched for.", "Some of these results are doubtful; see the notes after them."], "with_the_guest_on_the_face_of_the_wire": {"form": "added, 0.5 Å beyond the outermost plane of the face of Mo", "r²SCAN": {"guest_to_neighbours_A": {"Mo": [2.9, 2.9, 2.9, 2.9, 3.01, 3.02, 3.14, 3.15, 3.35, 3.36]}, "largest_move_of_the_host_A": 0.09, "guest_Bader_charge_e": 1.42, "change_in_work_function_eV": 0.08, "segregation_energy_eV": -2.87}, "change_in_work_of_separation_eV_per_guest": {"r²SCAN": -0.64, "PBEsol": -0.9, "RPBE": -0.94}, "at_this_coverage": {"r²SCAN": {"J_m2": -0.09, "percent_of_the_clean_work": -1.4}}, "agreement": "The methods agree on the sign. In r²SCAN, PBEsol and RPBE it lowers the work of this parting, which may not be the easiest. They span 0.30 eV, or 32% of the largest."}, "with_the_guest_on_the_face_of_the_other_material": "No value is given. That parting may be the easier one.", "notes_on_the_results": {"doubts": ["In r²SCAN, PBEsol and RPBE, on the faces, the cell without the guest is magnetic, and the guest can change its moments.", "The clean Mo parts more easily within itself, so this isn't where the joint would break, and its own atoms may also gain by staying on the other face.", "So its faces are metastable, and the value of a guest that disturbs them is unsure by up to about 4.3 eV."]}}, "structure": {"about": "The lowest form at the interface, relaxed in r²SCAN, in Å, from the guest outwards. The interface is normal to z.", "cell": [[-5.457, 7.718, 0.0], [-11.824, -5.145, 0.0], [0.071, -0.825, 23.797]], "atoms": "Mg 0.00 0.00 0.00; O 0.10 -1.94 -0.40; O -1.75 -0.20 1.04; O 1.92 -0.09 -0.76; O 1.22 1.41 1.11; Si 2.60 1.00 0.25; Mo 1.07 0.83 -2.55; Mo -0.85 -1.64 -2.37; Mo -1.62 0.77 -2.49; Si -1.64 -1.39 2.21; Si -3.10 0.47 0.29; O -2.66 1.56 -0.83; O -0.30 -1.05 3.02; Si -0.39 -3.28 0.36; Si 0.82 2.74 2.00; O -1.50 -2.82 1.47; O -0.67 2.47 2.52; Mo 2.07 -1.84 -2.33; O 2.17 -1.50 2.55; O -0.95 3.64 -0.75; O 3.61 0.31 1.29; O 3.28 2.14 -0.63; O -3.92 -0.65 -0.54; Mo 0.29 3.22 -2.43; Si 1.13 -1.25 3.75; O 0.93 4.01 1.04; O 0.84 -4.01 1.14; Mo -3.31 -1.70 -2.24; O -3.93 1.15 1.47; Si 3.66 -1.08 2.11; O -1.04 -4.25 -0.74; O -2.92 -1.33 3.11; Mo 0.18 -0.50 -4.59; Mo 4.03 0.88 -2.32; O 1.80 2.96 3.23; O 1.49 0.13 4.50; Si -0.22 4.76 0.17; Mo 2.73 3.32 -2.29; Mo -2.55 3.55 -2.24; Si -1.65 2.65 3.79; O 4.21 -2.27 1.20; O -1.59 1.28 4.65; Mo 0.21 -4.44 -2.49; Mo -0.76 2.11 -4.57; Mo -4.51 0.78 -2.27; O -3.93 -3.34 -0.96; Mo -2.59 -0.46 -4.56; O -3.11 2.96 3.19; Mo 2.90 -0.48 -4.58; Mo 2.04 2.07 -4.60; Si -4.31 2.54 2.21; O 1.15 -2.49 4.78; Mo -2.52 -4.35 -2.34; Mo 4.69 -1.61 -2.52; Mo 1.10 -3.05 -4.54; Mo -1.65 -3.07 -4.54; O 5.62 0.93 -0.64; O 4.54 -0.80 3.41; Si -4.17 -1.10 4.10; O 4.36 2.57 3.13; Si 3.15 3.07 4.08; O 3.38 4.96 -0.98; Mo -3.46 2.10 -4.55; O -1.20 3.89 4.71; Si 2.14 0.82 5.80; O -6.17 0.76 -0.60; O -1.10 -3.76 4.88; O 5.93 -1.86 -0.80; Si -4.92 -3.90 0.28; O -5.23 -3.10 1.65; O 4.98 3.77 0.84; Si -2.56 0.59 5.76; O -3.94 0.23 4.97; O -5.48 -0.95 3.17; O 2.98 2.11 5.36; O -2.73 -5.00 3.23; Mo 1.09 4.68 -4.55; O -4.08 -5.15 0.84; Si 0.17 -3.30 5.78; Mo 3.81 -3.05 -4.55; Si -1.37 -5.15 4.09; Mo 1.98 5.98 -2.36; O -1.98 -0.75 6.40; O -5.62 2.26 3.08; Mo 4.74 2.10 -4.48; Mo 1.08 0.81 -6.80; Si -6.27 -1.99 2.21; Mo -5.30 -0.48 -4.45; Mo -4.35 -3.03 -4.55; O 0.94 1.17 6.83; O -4.23 -2.35 5.09; Mo -1.65 0.80 -6.81; Mo -0.74 -1.77 -6.81; Mo 6.63 0.78 -2.45; Si -3.53 -5.91 2.15; O 3.22 -0.13 6.49; O 3.31 4.58 4.62; Mo 5.64 -0.48 -4.61; Mo 1.99 -1.78 -6.79; Si 6.02 -0.90 4.05; Si -7.34 0.02 0.24; O -0.15 -2.35 7.02; Mo 3.81 4.65 -4.54; Mo -7.14 0.87 -2.42; Mo 0.17 3.38 -6.80; O -2.72 1.62 6.97; O 0.60 3.70 6.68; O 7.04 -1.43 2.92; Mo -3.46 -1.77 -6.77; Mo 3.83 0.80 -6.79; Si -1.28 -1.43 7.70; O 0.83 -4.60 6.44; Mo -6.18 2.10 -4.58; O 6.51 0.52 4.59; Mo -2.56 3.38 -6.79; Mo -3.45 -5.63 -4.58; Mo 0.17 -4.34 -6.78; Mo -4.38 0.81 -6.77; Mo 2.91 3.38 -6.78; Si 0.60 2.48 7.72; O -7.95 0.74 1.55; O 5.93 -1.89 5.31; Si -4.72 -3.71 5.77; Si 5.02 -3.07 5.92; O 3.96 -2.52 7.00; Mo -2.56 -4.34 -6.78; Mo 4.72 -1.77 -6.80; Si 3.40 -1.17 7.70; O -3.49 -4.39 6.56; O -6.88 1.37 5.16; O -0.59 -0.35 8.72; O 2.06 -1.37 8.59; O -0.77 2.42 8.58; Si -3.85 2.48 7.71; Mo 0.18 -0.50 -9.02; O 5.92 1.74 6.81; Mo 2.00 5.94 -6.78; O -2.22 -2.35 8.67; Mo -0.75 2.08 -9.02; Mo -6.18 -1.76 -6.78; Mo -2.58 -0.47 -9.01; O -6.74 -0.95 6.47; O 1.74 2.66 8.87; Mo 1.98 2.08 -9.00; Mo 6.54 0.82 -6.79; Mo 2.89 -0.48 -9.02; Mo 1.09 -3.07 -9.04; Si -7.70 0.15 5.82; Mo -1.64 -3.06 -9.02; O 3.18 5.93 6.98; Mo -7.09 0.79 -6.79; O -5.04 -1.42 8.39; Mo -3.49 2.09 -9.03; O 4.46 -0.59 8.85; O 2.24 -4.15 8.75; Si -3.17 -5.48 7.71; O -4.68 1.49 8.71; Si -6.28 -2.03 7.58; O 4.39 2.69 8.67; O -1.78 -5.21 8.53; Mo 1.08 4.65 -9.01; Mo 3.80 -3.07 -9.03; Mo -0.86 1.16 10.23; Mo 4.72 2.09 -9.01; Mo 0.39 -1.30 10.32; Mo -5.29 -0.51 -8.99; Mo -4.37 -3.07 -9.00; Mo 5.63 -0.50 -9.00; Mo 2.07 1.33 10.50; Mo 3.81 4.66 -8.99; Mo -2.61 -1.35 10.48; Mo 3.01 -1.21 10.43; Mo -1.60 3.67 10.19; Mo -1.53 -3.86 10.17; Mo -3.44 1.08 10.44; Mo -6.19 2.09 -9.01; Mo 1.05 -3.73 10.43; Mo -3.47 -5.63 -9.01; Mo 1.12 3.91 10.48; Mo 1.05 0.80 -11.26; Mo 4.70 1.27 10.26; Mo -1.64 0.76 -11.22; Mo -0.77 -1.74 -11.22; Mo 2.00 -1.79 -11.26; O 7.49 -0.34 8.88; Mo -5.18 -1.39 10.35; Mo 0.13 3.38 -11.26; Mo 3.91 3.84 10.41; Mo 3.83 0.80 -11.19; Mo -3.47 -1.80 -11.24; Mo 5.71 -1.41 10.37; Mo -6.19 1.36 10.20; Mo -4.44 -3.95 10.47; Mo -2.54 3.36 -11.31; Mo -4.41 0.81 -11.22; Mo 2.91 3.36 -11.25; Mo 0.12 -4.33 -11.33; Mo 4.69 -1.77 -11.26; Mo -2.54 -4.37 -11.27; Mo 2.00 5.94 -11.21; Mo -6.21 -1.77 -11.22; Mo 6.49 0.81 -11.26; Mo -7.07 0.78 -11.24; Mo 8.44 -1.40 10.51"}, "run_times": ["relaxations with the learned potential PET-MAD, which propose the guest's sites, 3 runs (128 to 203 atoms): 144 to 1,058 s each on 16 vCPUs (AMD EPYC).", "r²SCAN relaxation, 4 runs (128 to 129 atoms): 162 to 702 s each on 8 vCPUs (AMD EPYC).", "r²SCAN single point, with a search for lower electronic states, in the DFT code, 2 runs (128 to 203 atoms): 38 to 187 s each on one H200.", "r²SCAN single point, with a search for lower electronic states, in the DFT code, 5 runs (128 to 204 atoms): 454 to 4,023 s each on 16 vCPUs (AMD EPYC, Intel Xeon).", "PBEsol stresses of the perfect crystal, for its lattice, in the DFT code (1 atoms): 5 s on 16 vCPUs (AMD EPYC).", "PBEsol single point, with a search for lower electronic states, in the DFT code (128 atoms): 1,017 s on 16 vCPUs (Intel Xeon).", "PBEsol single point, with a search for lower electronic states, in the DFT code (128 atoms): 36 s on one H200.", "RPBE stresses of the perfect crystal, for its lattice, in the DFT code (1 atoms): 4 s on 16 vCPUs (AMD EPYC).", "RPBE single point, with a search for lower electronic states, in the DFT code (128 atoms): 773 s on 16 vCPUs (Intel Xeon).", "RPBE single point, with a search for lower electronic states, in the DFT code, 3 runs (128 to 203 atoms): 29 to 124 s each on one H200.", "r²SCAN relaxation, 2 runs (203 atoms): 14 to 48 s each on one H200.", "r²SCAN relaxation, 10 runs (203 to 204 atoms): 286 to 688 s each on 16 vCPUs (AMD EPYC, Intel Xeon).", "r²SCAN single point, with a search for lower electronic states, in the DFT code, 3 runs (203 to 204 atoms): 56 to 225 s each on one H100.", "r²SCAN single point, with a search for lower electronic states, in the DFT code, in which at least one calculation stopped for want of memory, 2 runs: 144 to 207 s each on 16 vCPUs (Intel Xeon).", "r²SCAN single point, with a search for lower electronic states, in the DFT code, 2 runs (204 atoms): 665 to 840 s each on 32 vCPUs (Intel Xeon).", "PBEsol single point, with a search for lower electronic states, in the DFT code, 5 runs (203 to 204 atoms): 31 to 116 s each on one H100.", "RPBE single point, with a search for lower electronic states, in the DFT code, 3 runs (204 atoms): 36 to 155 s each on one H100.", "r²SCAN relaxation, 3 runs (203 to 204 atoms): 47 to 70 s each on one H100."]}